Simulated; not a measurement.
{"material": "ZrRuSi on F-terminated diamond(111)", "family": "contacts to diamond", "design": {"semiconductor": "diamond", "face": "(111)", "contact": "ZrRuSi", "termination": "F"}, "name": "ZrRuSi on F-terminated diamond(111)", "semiconductor": "diamond", "semiconductor_face": "(111)", "contact": "ZrRuSi", "contact_structure": "relaxed from COD 1527597", "contact_space_group": "P-62m", "spin": "none, so any magnetic order is left out", "terminating_element": "F", "segregated_element": null, "method": "Periodic cells of alternating semiconductor and contact, each with two interfaces and its own orientation of the contact, which takes the strain. The learned potential PET-MAD chose each cell's endings and arrangement. Our DFT code then relaxed all but the semiconductor's middle in r²SCAN (PAW, 480 eV). A barrier joins r²SCAN's Fermi level to the bulk's HSE06 band edges through the electrostatic potential in that middle, with spin–orbit coupling in the valence edge. It and the interface energy are means of the cell's two interfaces. The interface energy is against the bulk semiconductor and the strained contact, whose strain energy is the learned potential's, at the chemical potentials given, which are in the middle of any range that is left free, and against the pure element for any added atoms. That with no reservoir has each cell at the potentials that favour it least, of those that the two crystals allow. A relaxation has settled once its forces are under 0.12 eV/Å and the next step promises under 0.03 eV, or once they are under 0.35 eV/Å and two steps have gained under 0.03 eV.", "check_against_measurements": {"summary": "This method failed its comparison with measurements on such contacts. Against published hole barriers of 38 contacts on bare or terminated diamond, it was 0.62 eV off (root mean square), and 0.31 eV too high on average. The difference between two contacts or terminations was 0.66 eV off, which ties with the 0.67 eV of predicting none. Compounds and interface energies are unchecked. That comparison came before terminated faces were made to keep their order, and a rerun of most of those cases was no better. The calculated gap is 5.30 eV, against a measured 5.47 (as quoted by Baumann and Nemanich, Journal of Applied Physics 83, 2072, 1998). So these values are this method's, and aren't known to be a real contact's.", "properties": {}}, "notes": ["the interface energy includes the added atoms' binding, against their own gas or crystal, so it can be negative", "every interface is clean and at 0 K; the search lets the outer 3 to 4 Å of each crystal mix, which for a reactive metal can take up most or all of the contact, as that may be only 11 Å thick", "the search is short and can miss the lowest arrangement, and the barriers have no image lowering or band bending", "the k-mesh is shifted to leave out the zone's centre, so states at a band's very edge aren't sampled; a negative barrier means that the Fermi level lies in the band, and its size is rough", "VASP supplied the band edges' small steps from the k-mesh to the true extrema, and the spin–orbit shift", "each face has one terminating atom for each of its outer atoms, and the search favoured arrangements that keep that layer on it under the contact"], "caution": "Some of these results are doubtful; see the notes after them.", "electron_barrier_eV": 1.3, "hole_barrier_eV": 3.99, "hse06_band_gap_eV": 5.3, "interface_energy_J_per_m2": -4.05, "interface_energy_with_no_reservoir_J_per_m2": -2.89, "values_are": "means over the cells", "cells_without_a_result": 0, "barrier_standard_error_eV": 0.96, "barrier_standard_error_is": "from these cells' scatter", "chemical_potentials_against_the_elements_eV": {"C": 0.0, "Zr": -0.99, "Ru": -0.99, "Si": -0.99}, "cells": [{"contact_face": "(0001)", "contact_strains_percent": [-0.3, -0.3], "area_angstrom2": 38.4, "formula": "C126F14Ru9Si8Zr11", "electron_barrier_eV": 0.34, "hole_barrier_eV": 4.95, "interface_energy_J_per_m2": -3.39, "rough_electron_barriers_at_the_semiconductors_upper_and_lower_faces_from_the_field_in_its_middle_eV": [0.28, 0.41], "k_mesh": [6, 6, 1], "largest_force_eV_per_angstrom": 0.322, "relaxation_settled": true, "thickest_mixed_layer_angstrom": 0.0, "contact_atoms": 28, "contact_atoms_over_3.6_angstrom_from_the_semiconductors": 28, "structure_from_the_learned_potential": {"lattice_angstrom": [[-1.259, 6.541, 0.0], [-5.035, -4.361, 0.0], [1.596, 2.903, 34.493]], "species": ["Si", "Si", "Ru", "Ru", "Ru", "Zr", "Zr", "Zr", "F", "F", "F", "F", "F", "F", "F", "C", "C", "C", "C", "C", "C", "C", "C", "C", "C", "C", "C", "C", "C", "C", "C", "C", "C", "C", "C", "C", "C", "C", "C", "C", "C", "C", "C", "C", "C", "C", "C", "C", "C", "C", "C", "C", "C", "C", "C", "C", "C", "C", "C", "C", "C", "C", "C", "C", "C", "C", "C", "C", "C", "C", "C", "C", "C", "C", "C", "C", "C", "C", "C", "C", "C", "C", "C", "C", "C", "C", "C", "C", "C", "C", "C", "C", "C", "C", "C", "C", "C", "C", "C", "C", "C", "C", "C", "C", "C", "C", "C", "C", "C", "C", "C", "C", "C", "C", "C", "C", "C", "C", "C", "C", "C", "C", "C", "C", "C", "C", "C", "C", "C", "C", "C", "C", "C", "C", "C", "C", "C", "C", "C", "C", "C", "F", "F", "F", "F", "F", "F", "F", "Zr", "Zr", "Si", "Si", "Ru", "Ru", "Ru", "Zr", "Zr", "Zr", "Si", "Ru", "Ru", "Si", "Si", "Ru", "Zr", "Zr", "Zr", "Si"], "cartesian_positions_angstrom": [[-1.262, 2.187, -13.713], [-2.516, -1.449, -13.708], [-3.786, 2.544, -13.54], [-4.725, -0.168, -13.547], [-0.308, -0.176, -13.549], [-2.738, 0.661, -12.024], [-4.243, -2.692, -12.025], [-1.84, 4.226, -12.026], [-5.036, 2.888, -9.875], [-3.794, 0.724, -9.874], [-1.251, 5.107, -9.878], [-2.521, 2.897, -9.871], [-1.251, 0.718, -9.867], [-5.047, -1.434, -9.87], [-2.517, -1.459, -9.864], [-3.782, 0.727, -8.444], [-2.522, -1.455, -8.446], [-5.042, 2.908, -8.444], [-2.522, 2.907, -8.444], [-5.039, -1.455, -8.446], [-1.266, 0.724, -8.447], [-1.265, 5.086, -8.443], [-1.261, 3.632, -7.973], [-1.265, -0.727, -7.975], [-2.521, 1.449, -7.975], [-5.04, 1.453, -7.976], [-3.782, 3.632, -7.973], [-3.779, -0.728, -7.975], [-5.041, -2.909, -7.978], [-1.261, -0.731, -6.418], [-2.521, 1.45, -6.415], [-1.259, 3.63, -6.413], [-5.037, 1.452, -6.419], [-5.038, -2.908, -6.419], [-3.777, -0.73, -6.419], [-3.779, 3.633, -6.416], [-3.78, 2.18, -5.906], [-2.521, -0.005, -5.906], [-0.002, -0.002, -5.909], [-1.26, 2.177, -5.907], [-5.034, -0.002, -5.909], [-3.777, -2.182, -5.909], [-2.518, 4.358, -5.907], [-3.777, 2.182, -4.361], [-2.516, -0.001, -4.359], [-5.036, 0.003, -4.363], [-6.296, 2.181, -4.362], [-1.258, 2.181, -4.361], [-3.775, -2.181, -4.364], [-2.519, 4.358, -4.362], [-5.033, -1.45, -3.853], [-1.259, 5.087, -3.851], [-3.776, 0.726, -3.854], [-5.037, 2.907, -3.852], [-1.26, 0.727, -3.851], [-2.518, 2.906, -3.851], [-2.517, -1.455, -3.85], [-5.036, -1.454, -2.313], [-1.259, 5.088, -2.313], [-3.777, 0.727, -2.313], [-5.036, 2.907, -2.313], [-1.259, 0.727, -2.313], [-2.518, 2.907, -2.313], [-2.518, -1.454, -2.313], [-3.777, -0.727, -1.799], [-5.036, 1.454, -1.799], [-2.518, 1.454, -1.799], [-3.777, 3.634, -1.799], [-5.036, -2.907, -1.799], [-1.259, 3.634, -1.799], [-1.259, -0.727, -1.799], [-3.777, -0.727, -0.257], [-5.036, 1.454, -0.257], [-2.518, 1.454, -0.257], [-3.777, 3.634, -0.257], [-5.036, -2.907, -0.257], [-1.259, 3.634, -0.257], [-1.259, -0.727, -0.257], [-2.518, 0.0, 0.257], [-3.777, 2.18, 0.257], [-1.259, 2.18, 0.257], [-2.518, 4.361, 0.257], [-3.777, -2.18, 0.257], [-5.036, 0.0, 0.257], [-1.259, 6.541, 0.257], [-2.518, 0.0, 1.799], [-3.777, 2.18, 1.799], [-1.259, 2.18, 1.799], [-2.518, 4.361, 1.799], [-3.777, -2.18, 1.799], [-5.036, 0.0, 1.799], [-1.259, 6.541, 1.799], [-1.259, 0.727, 2.313], [-2.518, 2.907, 2.313], [-5.036, -1.454, 2.313], [-1.259, 5.088, 2.313], [-2.518, -1.454, 2.313], [-3.777, 0.727, 2.313], [-5.036, 2.907, 2.313], [-1.263, 0.726, 3.853], [-2.514, 2.909, 3.854], [-5.032, -1.45, 3.85], [-1.259, 5.094, 3.85], [-2.517, -1.452, 3.856], [-3.779, 0.73, 3.849], [-5.036, 2.909, 3.853], [-5.04, -2.906, 4.362], [-2.519, 1.454, 4.362], [-3.775, -0.724, 4.362], [-1.254, 3.639, 4.361], [-1.259, -0.726, 4.363], [-5.038, 1.454, 4.363], [-3.776, 3.637, 4.361], [-2.518, 1.452, 5.908], [-1.253, -0.726, 5.909], [-3.775, -0.728, 5.907], [-5.034, 1.454, 5.906], [-1.254, 3.633, 5.907], [-5.034, -2.909, 5.909], [-3.776, 3.632, 5.909], [-2.515, -0.003, 6.417], [-2.514, 4.359, 6.419], [-6.291, 2.181, 6.422], [-3.776, 2.179, 6.422], [-3.776, -2.18, 6.418], [-1.257, 2.178, 6.416], [-5.034, 0.001, 6.42], [-2.51, 0.0, 7.972], [-1.252, 2.18, 7.97], [-5.035, 0.0, 7.972], [-3.773, -2.179, 7.97], [-6.289, 2.18, 7.972], [-2.514, 4.362, 7.979], [-3.774, 2.186, 7.969], [-3.772, 0.729, 8.436], [-2.511, 2.906, 8.445], [-5.03, -1.454, 8.437], [-1.253, 0.727, 8.443], [-1.255, 5.091, 8.45], [-2.517, -1.45, 8.449], [-5.034, 2.912, 8.463], [-5.042, 2.91, 9.845], [-3.791, 0.747, 9.866], [-1.238, 0.721, 9.858], [-5.005, -1.45, 9.856], [-2.52, 2.909, 9.872], [-1.256, 5.102, 9.869], [-2.521, -1.453, 9.874], [-1.251, 3.598, 11.839], [-2.617, 0.1, 11.847], [-4.738, 0.915, 13.274], [-0.744, 1.394, 13.283], [-2.204, 5.429, 13.533], [-3.766, -1.511, 13.537], [-3.01, 2.697, 13.54], [-5.529, 2.55, 15.314], [-2.708, 0.555, 15.216], [-0.808, 3.45, 15.216], [-3.462, 4.344, 15.279], [-2.216, 5.423, 17.061], [-3.714, -1.658, 17.12], [-4.69, 0.71, 17.095], [-0.937, 1.467, 17.095], [-3.144, 2.77, 17.122], [-5.537, 2.548, 18.912], [-2.701, 0.534, 18.921], [-0.83, 3.46, 18.922], [-3.433, 4.371, 19.037]]}, "structure_relaxed_in_r2scan": {"lattice_angstrom": [[-1.259, 6.541, 0.0], [-5.035, -4.361, 0.0], [1.613, 2.886, 35.116]], "species": ["Si", "Si", "Ru", "Ru", "Ru", "Zr", "Zr", "Zr", "F", "F", "F", "F", "F", "F", "F", "C", "C", "C", "C", "C", "C", "C", "C", "C", "C", "C", "C", "C", "C", "C", "C", "C", "C", "C", "C", "C", "C", "C", "C", "C", "C", "C", "C", "C", "C", "C", "C", "C", "C", "C", "C", "C", "C", "C", "C", "C", "C", "C", "C", "C", "C", "C", "C", "C", "C", "C", "C", "C", "C", "C", "C", "C", "C", "C", "C", "C", "C", "C", "C", "C", "C", "C", "C", "C", "C", "C", "C", "C", "C", "C", "C", "C", "C", "C", "C", "C", "C", "C", "C", "C", "C", "C", "C", "C", "C", "C", "C", "C", "C", "C", "C", "C", "C", "C", "C", "C", "C", "C", "C", "C", "C", "C", "C", "C", "C", "C", "C", "C", "C", "C", "C", "C", "C", "C", "C", "C", "C", "C", "C", "C", "C", "F", "F", "F", "F", "F", "F", "F", "Zr", "Zr", "Si", "Si", "Ru", "Ru", "Ru", "Zr", "Zr", "Zr", "Si", "Ru", "Ru", "Si", "Si", "Ru", "Zr", "Zr", "Zr", "Si"], "cartesian_positions_angstrom": [[-1.257, 2.195, -13.924], [-2.511, -1.437, -13.928], [-3.797, 2.537, -13.943], [-4.726, -0.136, -13.969], [-0.294, -0.17, -13.923], [-2.844, 0.704, -12.353], [-4.214, -2.764, -12.335], [-1.764, 4.297, -12.334], [-5.018, 2.898, -9.874], [-3.771, 0.72, -9.879], [-1.24, 5.078, -9.883], [-2.526, 2.887, -9.862], [-1.244, 0.716, -9.859], [-5.022, -1.457, -9.857], [-2.51, -1.468, -9.861], [-3.771, 0.718, -8.46], [-2.503, -1.456, -8.46], [-5.031, 2.902, -8.459], [-2.513, 2.897, -8.464], [-5.03, -1.462, -8.458], [-1.251, 0.721, -8.465], [-1.251, 5.076, -8.458], [-1.255, 3.626, -7.975], [-1.246, -0.732, -7.974], [-2.512, 1.446, -7.979], [-5.029, 1.447, -7.985], [-3.77, 3.632, -7.985], [-3.768, -0.736, -7.98], [-5.03, -2.915, -7.975], [-1.253, -0.732, -6.418], [-2.511, 1.447, -6.426], [-1.252, 3.631, -6.419], [-5.03, 1.452, -6.422], [-5.028, -2.908, -6.42], [-3.771, -0.733, -6.424], [-3.774, 3.629, -6.425], [-3.769, 2.178, -5.913], [-2.516, -0.005, -5.914], [0.005, -0.002, -5.912], [-1.255, 2.177, -5.91], [-5.029, -0.002, -5.911], [-3.77, -2.185, -5.911], [-2.513, 4.355, -5.914], [-3.775, 2.178, -4.37], [-2.514, -0.004, -4.37], [-5.03, -0.001, -4.37], [-6.291, 2.176, -4.369], [-1.257, 2.178, -4.368], [-3.775, -2.182, -4.367], [-2.514, 4.36, -4.371], [-5.034, -1.455, -3.856], [-1.254, 5.085, -3.855], [-3.771, 0.725, -3.856], [-5.033, 2.905, -3.856], [-1.255, 0.725, -3.857], [-2.516, 2.907, -3.858], [-2.515, -1.456, -3.856], [-5.036, -1.454, -2.313], [-1.259, 5.088, -2.313], [-3.777, 0.727, -2.313], [-5.036, 2.907, -2.313], [-1.259, 0.727, -2.313], [-2.518, 2.907, -2.313], [-2.518, -1.454, -2.313], [-3.777, -0.727, -1.799], [-5.036, 1.454, -1.799], [-2.518, 1.454, -1.799], [-3.777, 3.634, -1.799], [-5.036, -2.907, -1.799], [-1.259, 3.634, -1.799], [-1.259, -0.727, -1.799], [-3.777, -0.727, -0.257], [-5.036, 1.454, -0.257], [-2.518, 1.454, -0.257], [-3.777, 3.634, -0.257], [-5.036, -2.907, -0.257], [-1.259, 3.634, -0.257], [-1.259, -0.727, -0.257], [-2.518, 0.0, 0.257], [-3.777, 2.18, 0.257], [-1.259, 2.18, 0.257], [-2.518, 4.361, 0.257], [-3.777, -2.18, 0.257], [-5.036, 0.0, 0.257], [-1.259, 6.541, 0.257], [-2.518, 0.0, 1.799], [-3.777, 2.18, 1.799], [-1.259, 2.18, 1.799], [-2.518, 4.361, 1.799], [-3.777, -2.18, 1.799], [-5.036, 0.0, 1.799], [-1.259, 6.541, 1.799], [-1.259, 0.727, 2.313], [-2.518, 2.907, 2.313], [-5.036, -1.454, 2.313], [-1.259, 5.088, 2.313], [-2.518, -1.454, 2.313], [-3.777, 0.727, 2.313], [-5.036, 2.907, 2.313], [-1.259, 0.726, 3.858], [-2.519, 2.909, 3.857], [-5.041, -1.452, 3.858], [-1.261, 5.09, 3.858], [-2.521, -1.455, 3.857], [-3.777, 0.729, 3.858], [-5.038, 2.908, 3.857], [-5.038, -2.905, 4.371], [-2.517, 1.456, 4.369], [-3.78, -0.726, 4.367], [-1.263, 3.637, 4.375], [-1.263, -0.727, 4.37], [-5.037, 1.456, 4.371], [-3.778, 3.634, 4.371], [-2.522, 1.457, 5.91], [-1.262, -0.721, 5.912], [-3.779, -0.721, 5.909], [-5.035, 1.457, 5.913], [-1.264, 3.642, 5.918], [-5.038, -2.905, 5.915], [-3.782, 3.637, 5.913], [-2.521, 0.004, 6.423], [-2.527, 4.368, 6.424], [-6.296, 2.182, 6.422], [-3.778, 2.185, 6.427], [-3.78, -2.173, 6.42], [-1.263, 2.186, 6.418], [-5.038, 0.004, 6.426], [-2.524, 0.005, 7.977], [-1.263, 2.186, 7.974], [-5.042, 0.008, 7.98], [-3.782, -2.176, 7.974], [-6.299, 2.187, 7.976], [-2.522, 4.364, 7.98], [-3.781, 2.187, 7.98], [-3.781, 0.734, 8.462], [-2.521, 2.911, 8.466], [-5.039, -1.447, 8.455], [-1.265, 0.731, 8.457], [-1.266, 5.096, 8.466], [-2.525, -1.448, 8.463], [-5.04, 2.914, 8.479], [-5.048, 2.905, 9.842], [-3.795, 0.74, 9.856], [-1.273, 0.734, 9.852], [-5.041, -1.438, 9.85], [-2.533, 2.909, 9.865], [-1.265, 5.1, 9.857], [-2.516, -1.447, 9.856], [-1.305, 3.587, 12.193], [-2.61, 0.064, 12.196], [-4.741, 0.895, 13.554], [-0.735, 1.363, 13.567], [-2.234, 5.404, 13.777], [-3.766, -1.559, 13.802], [-3.038, 2.702, 13.789], [-5.535, 2.534, 15.634], [-2.718, 0.6, 15.527], [-0.755, 3.426, 15.537], [-3.439, 4.344, 15.654], [-2.198, 5.431, 17.484], [-3.726, -1.659, 17.496], [-4.675, 0.711, 17.416], [-0.926, 1.453, 17.414], [-3.13, 2.753, 17.548], [-5.536, 2.527, 19.271], [-2.695, 0.55, 19.272], [-0.8, 3.453, 19.254], [-3.447, 4.379, 19.323]]}}, {"contact_face": "(10-10)", "contact_strains_percent": [2.2, -2.1], "area_angstrom2": 49.4, "formula": "C180F18Ru12Si12Zr16", "electron_barrier_eV": 2.26, "hole_barrier_eV": 3.03, "interface_energy_J_per_m2": -4.72, "rough_electron_barriers_at_the_semiconductors_upper_and_lower_faces_from_the_field_in_its_middle_eV": [2.32, 2.21], "k_mesh": [4, 4, 1], "largest_force_eV_per_angstrom": 0.146, "relaxation_settled": true, "thickest_mixed_layer_angstrom": 0.0, "contact_atoms": 40, "contact_atoms_over_3.6_angstrom_from_the_semiconductors": 40, "structure_from_the_learned_potential": {"lattice_angstrom": [[7.553, 0.0, 0.0], [-3.777, 6.541, 0.0], [1.245, -2.561, 37.705]], "species": ["Ru", "Ru", "Si", "Si", "Zr", "Zr", "Zr", "Zr", "F", "F", "F", "F", "F", "F", "F", "F", "F", "C", "C", "C", "C", "C", "C", "C", "C", "C", "C", "C", "C", "C", "C", "C", "C", "C", "C", "C", "C", "C", "C", "C", "C", "C", "C", "C", "C", "C", "C", "C", "C", "C", "C", "C", "C", "C", "C", "C", "C", "C", "C", "C", "C", "C", "C", "C", "C", "C", "C", "C", "C", "C", "C", "C", "C", "C", "C", "C", "C", "C", "C", "C", "C", "C", "C", "C", "C", "C", "C", "C", "C", "C", "C", "C", "C", "C", "C", "C", "C", "C", "C", "C", "C", "C", "C", "C", "C", "C", "C", "C", "C", "C", "C", "C", "C", "C", "C", "C", "C", "C", "C", "C", "C", "C", "C", "C", "C", "C", "C", "C", "C", "C", "C", "C", "C", "C", "C", "C", "C", "C", "C", "C", "C", "C", "C", "C", "C", "C", "C", "C", "C", "C", "C", "C", "C", "C", "C", "C", "C", "C", "C", "C", "C", "C", "C", "C", "C", "C", "C", "C", "C", "C", "C", "C", "C", "C", "C", "C", "C", "C", "C", "C", "C", "C", "C", "C", "C", "C", "C", "C", "C", "C", "C", "C", "C", "C", "C", "C", "C", "F", "F", "F", "F", "F", "F", "F", "F", "F", "Zr", "Zr", "Zr", "Zr", "Si", "Si", "Ru", "Ru", "Si", "Si", "Ru", "Ru", "Zr", "Zr", "Ru", "Ru", "Si", "Si", "Zr", "Zr", "Zr", "Zr", "Si", "Si", "Ru", "Ru", "Si", "Si", "Ru", "Ru", "Zr", "Zr"], "cartesian_positions_angstrom": [[4.638, 0.9, -13.472], [0.39, 0.9, -13.469], [0.618, 3.391, -13.046], [4.424, 3.39, -13.049], [-1.254, 5.229, -12.577], [2.524, 5.328, -12.646], [2.522, 1.79, -11.998], [6.296, 2.026, -11.69], [-1.254, 5.073, -9.883], [3.775, 5.09, -9.879], [1.266, 5.081, -9.871], [5.028, 2.915, -9.844], [1.252, 0.731, -9.861], [6.295, 0.676, -9.846], [3.783, 0.732, -9.868], [0.0, 2.92, -9.848], [2.516, 2.923, -9.867], [3.772, 5.093, -8.466], [1.257, 5.09, -8.468], [-1.263, 5.092, -8.458], [1.26, 0.733, -8.448], [5.037, 2.912, -8.425], [3.771, 0.734, -8.451], [-0.008, 2.909, -8.42], [2.514, 2.914, -8.438], [6.291, 0.73, -8.413], [-2.521, 5.82, -7.98], [-0.001, 5.818, -7.979], [-1.264, 3.643, -7.959], [2.512, 5.812, -7.963], [3.774, 3.638, -7.969], [2.515, 1.46, -7.972], [1.254, 3.641, -7.962], [5.028, 1.46, -7.961], [0.003, 1.453, -7.958], [2.516, 5.81, -6.414], [2.516, 1.452, -6.419], [-1.262, 3.637, -6.412], [-2.519, 5.814, -6.429], [1.258, 3.638, -6.412], [-0.0, 5.812, -6.424], [5.035, 1.454, -6.412], [-0.003, 1.457, -6.411], [3.774, 3.642, -6.418], [-1.259, 6.535, -5.903], [2.517, 4.36, -5.901], [3.776, 2.187, -5.904], [6.295, 2.185, -5.904], [-2.518, 4.365, -5.909], [3.777, 6.544, -5.907], [1.256, 6.54, -5.9], [1.255, 2.183, -5.902], [-0.004, 4.361, -5.904], [3.774, 2.18, -4.358], [-1.261, 2.182, -4.366], [2.518, 4.362, -4.362], [-2.515, 4.366, -4.365], [2.516, 0.002, -4.361], [3.779, 6.548, -4.362], [1.26, 2.181, -4.36], [-0.003, 4.366, -4.361], [1.258, 6.542, -4.357], [5.038, 2.911, -3.851], [3.776, 5.092, -3.85], [6.294, 0.731, -3.85], [-0.002, 2.909, -3.852], [-1.259, 5.092, -3.844], [1.261, 0.729, -3.845], [2.517, 2.911, -3.846], [1.259, 5.088, -3.85], [3.776, 0.726, -3.848], [5.036, 2.907, -2.313], [3.777, 5.088, -2.313], [6.294, 0.727, -2.313], [0.0, 2.907, -2.313], [-1.259, 5.088, -2.313], [1.259, 0.727, -2.313], [2.518, 2.907, -2.313], [1.259, 5.088, -2.313], [3.777, 0.727, -2.313], [-1.259, 3.634, -1.799], [-2.518, 5.814, -1.799], [0.0, 1.454, -1.799], [1.259, 3.634, -1.799], [0.0, 5.814, -1.799], [2.518, 1.454, -1.799], [3.777, 3.634, -1.799], [2.518, 5.814, -1.799], [5.036, 1.454, -1.799], [-1.259, 3.634, -0.257], [-2.518, 5.814, -0.257], [0.0, 1.454, -0.257], [1.259, 3.634, -0.257], [0.0, 5.814, -0.257], [2.518, 1.454, -0.257], [3.777, 3.634, -0.257], [2.518, 5.814, -0.257], [5.036, 1.454, -0.257], [0.0, 4.361, 0.257], [-1.259, 6.541, 0.257], [1.259, 2.18, 0.257], [2.518, 4.361, 0.257], [1.259, 6.541, 0.257], [3.777, 2.18, 0.257], [5.036, 4.361, 0.257], [0.0, 0.0, 0.257], [-1.259, 2.18, 0.257], [0.0, 4.361, 1.799], [-1.259, 6.541, 1.799], [1.259, 2.18, 1.799], [2.518, 4.361, 1.799], [1.259, 6.541, 1.799], [3.777, 2.18, 1.799], [5.036, 4.361, 1.799], [0.0, 0.0, 1.799], [-1.259, 2.18, 1.799], [1.259, 5.088, 2.313], [3.777, 0.727, 2.313], [2.518, 2.907, 2.313], [3.777, 5.088, 2.313], [6.294, 0.727, 2.313], [5.036, 2.907, 2.313], [-1.259, 5.088, 2.313], [1.259, 0.727, 2.313], [0.0, 2.907, 2.313], [1.259, 5.089, 3.845], [3.775, 0.726, 3.852], [2.514, 2.908, 3.848], [3.774, 5.091, 3.847], [6.293, 0.728, 3.848], [5.035, 2.906, 3.845], [-1.262, 5.086, 3.852], [1.256, 0.727, 3.845], [-0.001, 2.908, 3.848], [0.002, 5.812, 4.363], [-2.522, 5.817, 4.358], [5.035, 1.454, 4.367], [2.512, 1.454, 4.357], [3.775, 3.636, 4.356], [1.258, 3.638, 4.359], [2.515, 5.814, 4.363], [-1.261, 3.631, 4.364], [0.001, 1.453, 4.36], [-2.521, 5.814, 5.9], [-0.001, 5.816, 5.906], [-0.002, 1.452, 5.903], [2.515, 1.454, 5.898], [1.258, 3.633, 5.9], [5.036, 1.453, 5.906], [2.516, 5.815, 5.904], [-1.261, 3.632, 5.904], [3.775, 3.634, 5.898], [-0.003, -0.001, 6.415], [6.294, 2.179, 6.417], [2.516, 4.361, 6.411], [-0.001, 4.359, 6.415], [-2.519, 4.36, 6.415], [1.257, 2.181, 6.411], [3.775, 2.18, 6.413], [1.26, 6.542, 6.417], [-1.261, 6.542, 6.414], [6.289, 2.18, 7.954], [-0.003, 0.0, 7.955], [2.516, 4.361, 7.954], [-0.005, 4.361, 7.96], [3.777, 2.182, 7.953], [5.031, 4.36, 7.955], [1.255, 2.178, 7.95], [1.256, 6.542, 7.959], [-1.263, 6.542, 7.954], [5.033, 2.908, 8.463], [-0.004, 2.902, 8.461], [3.774, 5.089, 8.465], [2.515, 2.905, 8.461], [3.773, 0.727, 8.464], [1.258, 5.09, 8.473], [6.293, 0.726, 8.462], [1.256, 0.725, 8.464], [-1.266, 5.091, 8.47], [-0.001, 2.906, 10.014], [2.517, 2.911, 10.015], [5.036, 2.91, 10.01], [3.781, 5.096, 10.025], [1.26, 0.728, 10.02], [6.291, 0.726, 10.018], [3.776, 0.727, 10.022], [1.257, 5.09, 10.032], [-1.263, 5.096, 10.027], [-0.003, 1.451, 10.473], [3.78, 3.637, 10.485], [1.256, 3.631, 10.486], [-1.259, 3.636, 10.48], [5.031, 1.463, 10.494], [2.521, 1.461, 10.501], [2.522, 5.817, 10.519], [-0.004, 5.817, 10.519], [-2.518, 5.82, 10.52], [3.775, 3.647, 11.913], [1.262, 3.623, 11.904], [-1.268, 3.636, 11.905], [-0.011, 1.423, 11.899], [5.038, 1.459, 11.905], [2.514, 5.816, 11.928], [2.512, 1.451, 11.915], [-2.519, 5.822, 11.92], [-0.001, 5.81, 11.938], [-0.012, 2.739, 13.756], [3.764, 2.498, 14.053], [3.767, 6.016, 14.571], [-0.01, 5.979, 14.682], [1.861, 4.103, 15.087], [-1.883, 4.104, 15.087], [1.651, 1.594, 15.5], [5.868, 1.596, 15.503], [-0.01, 0.47, 17.055], [3.766, 1.096, 16.878], [-1.665, 5.749, 16.954], [1.644, 5.748, 16.952], [-0.013, 3.412, 17.027], [3.764, 3.799, 17.053], [5.774, 1.616, 18.376], [1.76, 1.616, 18.376], [-1.83, 4.108, 18.931], [1.806, 4.108, 18.93], [3.764, 5.936, 19.525], [-0.011, 6.11, 19.324], [-0.012, 2.791, 20.458], [3.764, 2.703, 20.194], [5.676, 0.848, 20.818], [1.852, 0.847, 20.817], [1.718, 4.904, 21.367], [-1.738, 4.903, 21.367], [3.766, 3.911, 22.562], [-0.013, 4.319, 23.034], [5.854, 2.491, 22.802], [1.677, 2.49, 22.8], [-0.011, 0.171, 22.714], [3.764, 0.486, 22.682]]}, "structure_relaxed_in_r2scan": {"lattice_angstrom": [[7.553, 0.0, 0.0], [-3.777, 6.541, 0.0], [1.215, -2.721, 38.475]], "species": ["Ru", "Ru", "Si", "Si", "Zr", "Zr", "Zr", "Zr", "F", "F", "F", "F", "F", "F", "F", "F", "F", "C", "C", "C", "C", "C", "C", "C", "C", "C", "C", "C", "C", "C", "C", "C", "C", "C", "C", "C", "C", "C", "C", "C", "C", "C", "C", "C", "C", "C", "C", "C", "C", "C", "C", "C", "C", "C", "C", "C", "C", "C", "C", "C", "C", "C", "C", "C", "C", "C", "C", "C", "C", "C", "C", "C", "C", "C", "C", "C", "C", "C", "C", "C", "C", "C", "C", "C", "C", "C", "C", "C", "C", "C", "C", "C", "C", "C", "C", "C", "C", "C", "C", "C", "C", "C", "C", "C", "C", "C", "C", "C", "C", "C", "C", "C", "C", "C", "C", "C", "C", "C", "C", "C", "C", "C", "C", "C", "C", "C", "C", "C", "C", "C", "C", "C", "C", "C", "C", "C", "C", "C", "C", "C", "C", "C", "C", "C", "C", "C", "C", "C", "C", "C", "C", "C", "C", "C", "C", "C", "C", "C", "C", "C", "C", "C", "C", "C", "C", "C", "C", "C", "C", "C", "C", "C", "C", "C", "C", "C", "C", "C", "C", "C", "C", "C", "C", "C", "C", "C", "C", "C", "C", "C", "C", "C", "C", "C", "C", "C", "C", "F", "F", "F", "F", "F", "F", "F", "F", "F", "Zr", "Zr", "Zr", "Zr", "Si", "Si", "Ru", "Ru", "Si", "Si", "Ru", "Ru", "Zr", "Zr", "Ru", "Ru", "Si", "Si", "Zr", "Zr", "Zr", "Zr", "Si", "Si", "Ru", "Ru", "Si", "Si", "Ru", "Ru", "Zr", "Zr"], "cartesian_positions_angstrom": [[4.617, 1.277, -13.862], [0.483, 1.284, -13.845], [0.592, 3.726, -13.336], [4.479, 3.714, -13.353], [-1.247, 5.636, -13.0], [2.537, 5.719, -12.973], [2.538, 2.142, -12.325], [6.317, 2.158, -11.966], [-1.269, 5.088, -9.866], [3.791, 5.087, -9.842], [1.25, 5.079, -9.847], [5.047, 2.89, -9.869], [1.247, 0.729, -9.863], [6.314, 0.201, -11.213], [3.796, 0.724, -9.865], [-0.005, 2.892, -9.872], [2.512, 2.908, -9.882], [3.768, 5.096, -8.469], [1.267, 5.095, -8.474], [-1.26, 5.091, -8.471], [1.246, 0.731, -8.467], [5.04, 2.889, -8.455], [3.789, 0.73, -8.468], [-0.006, 2.89, -8.456], [2.517, 2.904, -8.46], [6.296, 0.735, -8.482], [-2.521, 5.818, -7.98], [0.003, 5.816, -7.981], [-1.26, 3.631, -7.983], [2.516, 5.854, -7.99], [3.779, 3.632, -7.982], [2.518, 1.451, -7.986], [1.255, 3.632, -7.985], [5.069, 1.432, -7.983], [-0.033, 1.434, -7.981], [2.516, 5.806, -6.427], [2.518, 1.453, -6.425], [-1.259, 3.632, -6.426], [-2.52, 5.817, -6.427], [1.262, 3.63, -6.425], [0.001, 5.816, -6.427], [5.027, 1.455, -6.422], [0.008, 1.455, -6.42], [3.774, 3.63, -6.424], [-1.259, 6.54, -5.916], [2.517, 4.361, -5.908], [3.776, 2.178, -5.906], [6.293, 2.177, -5.911], [-2.518, 4.361, -5.916], [3.772, 6.54, -5.914], [1.26, 6.54, -5.913], [1.26, 2.179, -5.908], [0.002, 4.36, -5.918], [3.773, 2.18, -4.365], [-1.26, 2.179, -4.368], [2.518, 4.355, -4.367], [-2.518, 4.359, -4.371], [2.518, -0.003, -4.371], [3.775, 6.539, -4.37], [1.262, 2.18, -4.367], [0.001, 4.357, -4.372], [1.259, 6.538, -4.369], [5.035, 2.906, -3.854], [3.776, 5.085, -3.856], [6.293, 0.725, -3.855], [-0.0, 2.904, -3.854], [-1.258, 5.084, -3.857], [1.258, 0.725, -3.856], [2.518, 2.906, -3.848], [1.259, 5.084, -3.856], [3.776, 0.725, -3.855], [5.036, 2.907, -2.313], [3.777, 5.088, -2.313], [6.294, 0.727, -2.313], [0.0, 2.907, -2.313], [-1.259, 5.088, -2.313], [1.259, 0.727, -2.313], [2.518, 2.907, -2.313], [1.259, 5.088, -2.313], [3.777, 0.727, -2.313], [-1.259, 3.634, -1.799], [-2.518, 5.814, -1.799], [0.0, 1.454, -1.799], [1.259, 3.634, -1.799], [0.0, 5.814, -1.799], [2.518, 1.454, -1.799], [3.777, 3.634, -1.799], [2.518, 5.814, -1.799], [5.036, 1.454, -1.799], [-1.259, 3.634, -0.257], [-2.518, 5.814, -0.257], [0.0, 1.454, -0.257], [1.259, 3.634, -0.257], [0.0, 5.814, -0.257], [2.518, 1.454, -0.257], [3.777, 3.634, -0.257], [2.518, 5.814, -0.257], [5.036, 1.454, -0.257], [0.0, 4.361, 0.257], [-1.259, 6.541, 0.257], [1.259, 2.18, 0.257], [2.518, 4.361, 0.257], [1.259, 6.541, 0.257], [3.777, 2.18, 0.257], [5.036, 4.361, 0.257], [0.0, 0.0, 0.257], [-1.259, 2.18, 0.257], [0.0, 4.361, 1.799], [-1.259, 6.541, 1.799], [1.259, 2.18, 1.799], [2.518, 4.361, 1.799], [1.259, 6.541, 1.799], [3.777, 2.18, 1.799], [5.036, 4.361, 1.799], [0.0, 0.0, 1.799], [-1.259, 2.18, 1.799], [1.259, 5.088, 2.313], [3.777, 0.727, 2.313], [2.518, 2.907, 2.313], [3.777, 5.088, 2.313], [6.294, 0.727, 2.313], [5.036, 2.907, 2.313], [-1.259, 5.088, 2.313], [1.259, 0.727, 2.313], [0.0, 2.907, 2.313], [1.258, 5.086, 3.853], [3.777, 0.725, 3.853], [2.517, 2.905, 3.855], [3.777, 5.086, 3.855], [6.294, 0.726, 3.855], [5.036, 2.905, 3.854], [-1.258, 5.086, 3.853], [1.259, 0.724, 3.855], [-0.001, 2.906, 3.854], [-0.0, 5.813, 4.366], [-2.517, 5.812, 4.37], [5.034, 1.452, 4.368], [2.519, 1.451, 4.367], [3.777, 3.632, 4.369], [1.258, 3.633, 4.367], [2.517, 5.813, 4.367], [-1.26, 3.633, 4.369], [0.0, 1.452, 4.367], [-2.517, 5.81, 5.912], [-0.002, 5.811, 5.904], [0.002, 1.451, 5.909], [2.519, 1.45, 5.909], [1.26, 3.633, 5.909], [5.035, 1.449, 5.91], [2.517, 5.814, 5.91], [-1.257, 3.631, 5.91], [3.776, 3.63, 5.912], [0.0, -0.003, 6.425], [6.294, 2.177, 6.424], [2.518, 4.36, 6.423], [0.001, 4.361, 6.421], [-2.517, 4.356, 6.422], [1.261, 2.179, 6.424], [3.777, 2.177, 6.424], [1.255, 6.536, 6.422], [-1.257, 6.537, 6.422], [6.298, 2.174, 7.967], [0.001, -0.0, 7.97], [2.518, 4.359, 7.966], [0.001, 4.355, 7.959], [3.776, 2.176, 7.969], [5.037, 4.356, 7.966], [1.258, 2.177, 7.967], [1.258, 6.539, 7.964], [-1.26, 6.537, 7.963], [5.037, 2.902, 8.476], [0.0, 2.912, 8.475], [3.778, 5.086, 8.478], [2.516, 2.904, 8.477], [3.775, 0.722, 8.482], [1.255, 5.084, 8.476], [6.286, 0.719, 8.48], [1.267, 0.722, 8.48], [-1.255, 5.083, 8.475], [-0.0, 2.867, 10.034], [2.511, 2.9, 10.034], [5.041, 2.9, 10.034], [3.776, 5.089, 10.028], [1.226, 0.742, 10.045], [6.328, 0.744, 10.045], [3.776, 0.723, 10.043], [1.257, 5.083, 10.031], [-1.256, 5.082, 10.031], [0.001, 1.457, 10.535], [3.776, 3.631, 10.496], [1.246, 3.622, 10.516], [-1.246, 3.622, 10.516], [5.046, 1.446, 10.522], [2.507, 1.446, 10.522], [2.517, 5.82, 10.52], [-0.001, 5.81, 10.524], [-2.516, 5.819, 10.518], [3.777, 3.647, 11.922], [1.24, 3.614, 11.915], [-1.246, 3.612, 11.917], [-0.011, 0.856, 13.29], [5.037, 1.46, 11.921], [2.51, 5.795, 11.893], [2.514, 1.462, 11.923], [-2.508, 5.798, 11.892], [-0.005, 5.803, 11.91], [-0.017, 2.638, 14.323], [3.754, 2.855, 14.165], [3.748, 6.186, 14.94], [-0.019, 6.282, 15.185], [1.843, 4.339, 15.417], [-1.891, 4.342, 15.423], [2.042, 1.909, 15.918], [5.495, 1.911, 15.932], [-0.017, 0.884, 17.27], [3.759, 1.269, 17.674], [-1.73, 6.003, 17.322], [1.694, 5.993, 17.317], [-0.016, 3.702, 17.389], [3.755, 3.968, 17.383], [5.869, 1.844, 18.815], [1.641, 1.847, 18.808], [-1.856, 4.328, 19.306], [1.815, 4.325, 19.307], [3.747, 6.192, 19.843], [-0.023, 6.243, 19.842], [-0.022, 3.005, 20.854], [3.749, 2.882, 20.532], [5.679, 1.048, 21.243], [1.819, 1.048, 21.235], [1.745, 5.099, 21.759], [-1.78, 5.102, 21.771], [3.762, 4.114, 22.954], [-0.013, 4.537, 23.36], [5.843, 2.69, 23.239], [1.675, 2.681, 23.227], [-0.016, 0.378, 23.128], [3.746, 0.723, 23.118]]}}], "notes_on_the_results": {"notes": ["in cell 2 some or most of the terminating atoms have left the carbon, so the face is no longer as it's named", "at electron barriers under 0.36 eV the Fermi level is inside r²SCAN's own conduction band, whose electrons may hold the barrier up", "the search could add or remove atoms at the chemical potentials given, as if from a reservoir, and the interface energy includes what that gained; had the two crystals been their only source, with pure elements left over, the same cells would give −2.89 J/m², or less if those elements reacted in turn"]}, "run_times": ["structure search with the learned potential PET-MAD, 2 runs (168 to 238 atoms): 1,272 to 1,730 s each on 16 vCPUs (AMD EPYC).", "r²SCAN relaxation in our DFT code, 2 runs (168 to 238 atoms): 469 to 882 s each on 16 vCPUs (Intel Xeon).", "r²SCAN single point in our DFT code, 2 runs (168 to 238 atoms): 1,068 to 1,424 s each on 16 vCPUs (Intel Xeon)."]}